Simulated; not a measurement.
{"formula": "Ca3Cu4Si4", "space_group": "Immm", "property": "Bader charges", "method": {"name": "r²SCAN, with Bader's analysis of the density", "program": "our DFT code", "known_error": "In our tests on over 100 crystals, our DFT code's and VASP's mean charges of an element differed by 0.01 e in the median, and by about 0.3 e at most, in perchlorates, where our DFT code's match a calculation with all the electrons."}, "notes": ["Sites are numbered by element in the order of the structure's list, and are given only where an element's atoms differ by 0.05 e or more.", "A Bader charge is not an oxidation state: in a salt it's usually smaller, and in an alloy it also counts how the atoms share the space.", "Our own script averages the atoms' charges, and gives any maximum of the density on a bond between two like atoms of a non-metal or metalloid to those atoms.", "Electrons between the atoms, as in an electride, count as an atom's unless the density has a maximum there."], "caution": "The crystal's structure or ground state is in some doubt; see the notes after the results.", "values": {"mean_charges_e": {"Ca": 1.35, "Cu": -0.27, "Si": -0.74}, "charges_of_unlike_sites_e": {"Si1": -0.93, "Si2": -0.55}, "mean_basin_volumes_Å3": {"Ca": 12.7, "Cu": 15.7, "Si": 22.1}}, "structure": {"cell": {"a": 4.199, "b": 6.619, "c": 13.623}, "sites": [["Ca", "2a", 0, 0, 0], ["Ca", "4j", 0.5, 0, 0.3711], ["Cu", "8l", 0, 0.3116, 0.3297], ["Si", "4h", 0, 0.1787, 0.5], ["Si", "4i", 0, 0, 0.2203]], "relaxed_in": "r²SCAN", "starting_structure": "a calculated one from the Alexandria database"}, "ground_state": {"method": "r²SCAN", "program": "our DFT code", "energy_above_hull_meV_per_atom": 74, "magnetic_order": "none"}, "notes_on_the_results": {"notes": ["The remaining notes are on the crystal's structure and ground state.", "Another structure of this formula, one from Alexandria in space group Immm too but with its atoms arranged differently, lies 69 meV per atom below the crystal."]}, "run_times": {"this_property": ["Our DFT code, r²SCAN single point with Bader charges (11 atoms, 480 k-points): 60 s on 4 vCPUs (Intel Xeon)."]}}